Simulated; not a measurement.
{"molecule": "Sr(allyl)2", "what": "The cross section and rate for the ionisation of bis(allyl)strontium by electrons, with its polarisability, in the gas", "formula": "C6H10Sr", "ligands": {"allyl": "allyl"}, "about": "Each species is calculated as one molecule in vacuum, in its lowest form found. Molecules are chosen to fill series, and some have never been made.", "series": ["The ions of M(allyl)2, in the gas", "The ions of SrX2, in the gas"], "method": {"structure": "The lowest form found of the neutral, a singlet, from starts that the learned potential OrbMol-v2 proposed. It was relaxed in ωB97X-D3(BJ), in PySCF.", "cross_section": "The binary-encounter-Bethe (BEB) model of Kim and Rudd (Phys. Rev. A 50, 3954), a formula with no fitted constant, on the binding and kinetic energies of Hartree–Fock orbitals from PySCF 2.15.1. Those are in def2-TZVP. The level with the largest share (98%) of the orbital that ωB97X-D3(BJ)'s ion lacks is moved to ωB97M-V's vertical ionisation energy, as is any that lies above that, and the others keep Hartree–Fock's energies, which are often too deep. The rates depend strongly on those levels, so they're rougher than the peak. It's the total over all the ions that a collision gives, but leaves out excitation followed by autoionisation. Orbitals of like energies are listed together. Atoms beyond Ne have that basis uncontracted, and SBKJC core potentials, after Huo and Kim (Chem. Phys. Lett. 319, 576). Ionisation from those cores is left out.", "on_G₀W₀'s_levels": "The same sum, on ωB97X-D3(BJ)'s orbitals in that basis, with their binding energies from PySCF's G₀W₀ (density-fitted, by analytic continuation), and with no level moved. Each estimates a band of the photoelectron spectrum, without spin–orbit coupling, though beyond about 20 eV a real band often breaks up into satellites. Levels that DFT puts deeper than 40 eV only keep DFT's energies, and are marked so. A level's make-up is Löwdin's, in the free atoms' orbitals.", "dipole_and_polarisability": "ωB97M-V without its VV10 term, in PySCF, with all electrons in x2c-TZVPPall and diffuse functions. The polarisability is the electronic part alone, from the dipole in small static fields."}, "checks_against_measurements": ["On 13 measured peak cross sections of main-group molecules (etchants, CO2 and halides of Si, Ga, Ge and Sn), BEB on Hartree–Fock's levels is off by a mean of 1.54 Å² (20.6%), and it misses the limits that were set beforehand (20% in values, 50% in their differences, and 85% of those with the right sign). Its mean signed error is -9.8%, and its largest is 3.71 Å². Its differences between related molecules are 38% off, and 10 of the 11 that are clearly not zero have the right sign. On those 13, BEB on G₀W₀'s levels is off by 22.7%, and misses the limits too. On 7 more (alcohols, oxides of nitrogen and C2H2), which are too few to judge, the two are off by 12.5% and 20.6%, or 16.1% and 19.5% with a rough value for SiMe4.", "The rates, and the cross sections away from the peak, aren't checked.", "On 240 measured photoelectron bands up to 20 eV, of 50 small closed-shell molecules with no metal (matched in order), G₀W₀ is off by a mean of 0.24 eV (1.6%) and at most 1.0 eV, which passes the limit of 3% that was set beforehand. On 58 measured first bands of closed shells, many with heavy atoms, G₀W₀ is off by a mean of 0.15 eV (1.3%) and at most 0.5 eV, which passes the limit of 3% that was set beforehand. Radicals' aren't checked.", "On 16 measured polarisabilities (of hydrides, halides, three metallocenes and OsO4), ωB97M-V is off by a mean of 0.31 Å³ (3.6%), which passes the limit of 6% that was set beforehand, as do its trends. It had no case like this one, so this counts as unchecked."], "vertical_ionisation_energy_eV": {"ωB97M-V": 7.11, "PBE0-D3(BJ)": 6.77, "r²SCAN-D4": 6.59, "B2GP-PLYP-D3(BJ)": 7.08, "CCSD(T)": 7.08}, "Hartree–Fock_orbitals_[binding_eV,kinetic_eV,electrons]": [[7.3, 26.1, 4, "moved to the ionisation energy"], [11.3, 25.7, 2], [11.9, 24.8, 2], [13.3, 28.8, 4], [13.9, 30.9, 4], [15.5, 31.3, 4], [17.0, 27.0, 4], [20.1, 31.3, 4], [24.3, 37.4, 4], [28.6, 39.0, 4], [305.0, 435.9, 12]], "BEB_cross_section_Å²": {"8 eV": 0.609, "10 eV": 1.97, "12 eV": 3.19, "15 eV": 5.46, "20 eV": 9.53, "30 eV": 15.1, "50 eV": 19.1, "70 eV": 19.5, "100 eV": 18.5, "200 eV": 14.1, "500 eV": 8.04, "1000 eV": 4.82}, "its_peak": {"eV": 64, "Å²": 19.6}, "BEB_rate_coefficient_for_Maxwellian_electrons_m³_per_s": {"kT = 2 eV": {"value": 2e-15, "with_the_methods'_highest_and_lowest_ionisation_energies": [2e-15, 2.9e-15]}, "kT = 3 eV": {"value": 9.8e-15, "with_the_methods'_highest_and_lowest_ionisation_energies": [9.8e-15, 1.3e-14]}, "kT = 5 eV": {"value": 4.2e-14, "with_the_methods'_highest_and_lowest_ionisation_energies": [4.2e-14, 5e-14]}, "kT = 10 eV": {"value": 1.7e-13, "with_the_methods'_highest_and_lowest_ionisation_energies": [1.7e-13, 1.8e-13]}}, "on_G₀W₀'s_levels": {"G₀W₀_levels_[binding_eV,kinetic_eV,electrons,make-up]": [[7.3, 27.5, 4, "94% C 2p"], [10.7, 27.4, 2, "92% C 2p"], [11.2, 26.9, 2, "84% C 2p"], [12.4, 29.0, 4, "58% C 2p, 38% H 1s"], [12.9, 32.2, 4, "66% C 2p, 32% H 1s"], [14.3, 31.2, 4, "70% C 2p, 26% H 1s"], [15.6, 27.5, 4, "64% C 2p, 28% H 1s"], [18.1, 31.8, 4, "38% C 2p, 34% H 1s"], [21.0, 38.1, 4, "48% C 2s, 26% C 2p"], [24.4, 39.7, 4, "69% C 2s"], [279.0, 435.5, 12, "99% C 1s", "DFT's"]], "BEB_cross_section_Å²": {"8 eV": 0.44, "10 eV": 1.69, "12 eV": 3.01, "15 eV": 5.74, "20 eV": 10.4, "30 eV": 16.6, "50 eV": 20.9, "70 eV": 21.2, "100 eV": 20.0, "200 eV": 15.2, "500 eV": 8.66, "1000 eV": 5.18}, "its_peak": {"eV": 64, "Å²": 21.3}, "BEB_rate_coefficient_for_Maxwellian_electrons_m³_per_s": {"kT = 2 eV": 1.9e-15, "kT = 3 eV": 9.6e-15, "kT = 5 eV": 4.4e-14, "kT = 10 eV": 1.8e-13}, "agreement": "Its first level, at 7.28 eV, is 2% above ωB97M-V's vertical ionisation energy. Its peak is 9% above that on Hartree–Fock's levels, and its rate at kT = 3 eV is 2% below theirs."}, "in_ωB97M-V": {"dipole_moment_D": 0.91, "mean_polarisability_Å³": 17.5}, "atoms_in_ωB97X-D3(BJ)_Å": "Sr 0.000 0.000 0.000; C 1.893 1.058 -1.589; C 2.558 0.892 -0.368; C 2.148 1.360 0.886; H 2.337 0.670 -2.511; H 1.242 1.940 -1.719; H 3.384 0.164 -0.364; H 2.773 1.188 1.766; H 1.510 2.259 0.932; C -1.621 -2.011 0.747; C -2.508 -1.068 0.213; C -2.617 0.282 0.565; H -1.262 -1.869 1.781; H -1.657 -3.049 0.407; H -3.039 -1.371 -0.703; H -3.373 0.913 0.091; H -2.323 0.587 1.585", "run_times": ["ωB97X-D3(BJ) relaxations of a neutral species, with its vibrations, and its single points in four functionals and with spin–orbit coupling, and its ions at that structure, its Hartree–Fock orbitals and its dipole in small fields, in PySCF (17 atoms): 740 s on 8 vCPUs (AMD EPYC).", "ωB97X-D3(BJ) single points of a neutral and its cation, with the neutral's Hartree–Fock orbitals and G0W0 levels, in PySCF (17 atoms): 69 s on 8 vCPUs (Intel Xeon)."]}